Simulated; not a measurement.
{"formula": "Lu(SeO3)Cl", "space_group": "Pnma", "property": "dielectric response", "method": {"name": "r²SCAN perturbation theory, at 0 K", "program": "dft", "known_error": "In our tests against measurements, in r²SCAN, electronic permittivities of main-group and closed-shell compounds were typically 4% too high (65 crystals), and static ones under 20 were 4% off (85, mostly measured at room temperature)."}, "notes": ["The indices and the reflectance, at normal incidence, hold well below the gap and above the vibrations, and the polarisability is by Clausius and Mossotti's relation. A single permittivity is a mean over directions, and the single index and the reflectance follow from the mean electronic permittivity. The principal indices are listed lowest first, and the birefringence is their spread.", "Tensors have x along a and y in the plane of a and b, and a Born tensor is that of the atom at its site's listed position, with a row for each direction of the field. An element's sites are numbered in the structure's order.", "The listed frequencies are harmonic, at Γ and transverse, with each degenerate set given once. Stability away from Γ wasn't calculated.", "The remaining notes are on the crystal's structure and ground state.", "The gap in r²SCAN is typically 20 to 30% too narrow, by our tests."], "structure": {"cell": {"a": 7.217, "b": 6.826, "c": 8.655}, "sites": [["Lu", "4c", 0.1006, 0.25, 0.0395], ["Se", "4c", 0.2103, 0.25, 0.6345], ["Cl", "4c", 0.4314, 0.25, 0.1863], ["O", "4c", 0.2514, 0.25, 0.8247], ["O", "8d", 0.139, 0.5716, 0.0696]], "relaxed_in": "r²SCAN", "starting_structure": "a calculated one from the Materials Project"}, "values": {"static_permittivity": 8.39, "electronic_permittivity": 3.27, "ionic_permittivity": 5.12, "refractive_index": 1.81, "principal_refractive_indices": [1.76, 1.807, 1.858], "birefringence": 0.098, "reflectance_below_the_gap": 0.083, "electronic_polarisability_Å3_per_formula_unit": 11.0, "static_permittivity_tensor": [[7.69, 0, 0], [0, 8.52, 0], [0, 0, 8.95]], "electronic_permittivity_tensor": [[3.1, 0, 0], [0, 3.26, 0], [0, 0, 3.45]], "born_charges_e": [{"site": "Lu", "mean": 4.03, "tensor": [[3.75, 0, -0.25], [0, 4.05, 0], [-0.07, 0, 4.3]]}, {"site": "Se", "mean": 2.88, "tensor": [[2.26, 0, -0.78], [0, 2.98, 0], [-0.6, 0, 3.41]]}, {"site": "Cl", "mean": -1.26, "tensor": [[-1.44, 0, -0.57], [0, -0.81, 0], [-0.59, 0, -1.54]]}, {"site": "O1", "mean": -1.84, "tensor": [[-1.13, 0, 1.0], [0, -0.8, 0], [0.14, 0, -3.59]]}, {"site": "O2", "mean": -1.91, "tensor": [[-1.71, -0.23, -0.39], [-0.77, -2.71, -0.3], [-0.83, -0.5, -1.29]]}], "infrared_active_frequencies_cm-1": [67, 71, 88, 104, 108, 112, 144, 150, 159, 201, 213, 216, 231, 253, 258, 313, 342, 435, 444, 522, 535, 655, 738, 788, 861, 872], "permittivity_that_each_adds": [0.27, 0.01, 0.61, 0.87, 0.03, 0.1, 0.08, 0.03, 0.28, 0.43, 0.36, 0.71, 0.03, 0.1, 0.0, 0.14, 0.09, 0.14, 0.01, 0.12, 0.04, 0.36, 0.22, 0.04, 0.0, 0.05], "other_optical_frequencies_cm-1": [45, 63, 68, 79, 82, 86, 86, 96, 103, 104, 107, 113, 124, 143, 144, 145, 146, 182, 184, 191, 192, 205, 234, 243, 243, 248, 286, 302, 304, 337, 354, 358, 426, 446, 508, 527, 656, 711, 714, 769, 838, 877, 878], "highest_polar_longitudinal_frequency_cm-1": 908}, "ground_state": {"method": "r²SCAN", "program": "dft", "energy_above_hull_meV_per_atom": 0, "magnetic_order": "none"}, "notes_on_the_results": {"notes": ["Of the 5.12 that the ions add to the mean permittivity, 0.87 comes from the vibration at 104 cm⁻¹ (kinetic energy 50% Cl and 36% O), 0.71 from that at 216 cm⁻¹ (57% O and 31% Lu) and 0.61 from that at 88 cm⁻¹ (37% Se, 29% Lu, 22% Cl and 12% O). The lowest vibration that adds 0.1 or more is at 67 cm⁻¹ (58% Lu, 18% Se and 17% O), and adds 0.27. The polar vibrations' mean frequency, weighted by what each adds and taken over inverse squares, is 134 cm⁻¹.", "The lowest optical vibration's kinetic energy is 49% Lu, 35% Se and 13% O, and the highest one's 89% O and 10% Se.", "The structure's symmetry forbids piezoelectricity."]}, "run_times": {"this_property": ["r²SCAN DFPT Γ-point phonons, permittivity and Born charges with their ground state (24 atoms, 24 k-points, further k-points of its own for the field's response): 88 s on 16 vCPUs (AMD EPYC)."]}}